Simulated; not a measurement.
{"formula": "BaSO4", "space_group": "Pnma", "property": "electric field gradients and quadrupole couplings", "method": {"name": "r²SCAN", "program": "dft", "known_error": "In our tests on 74 crystals, 83 quadrupole couplings of various elements lay typically 10% from the measured ones, and within 25% four times in five, though small ones can be far off."}, "notes": ["The gradients are for atoms at rest. Vzz is the tensor's principal value of largest size. A coupling is the size of eQVzz/h, for the isotope's tabulated quadrupole moment Q (Stone, IAEA, INDC(NDS)-0833, 2021). A site's number counts its element's sites in the structure's order.", "The remaining notes are on the crystal's structure and ground state.", "The gap in r²SCAN is typically 20 to 30% too narrow, by our tests."], "caution": "Some of these results are doubtful; see the notes after them.", "values": {"sites": {"Ba": {"Vzz_1e21_V_per_m2": -6.26, "asymmetry": 0.94, "isotope": "137Ba", "quadrupole_coupling_size_MHz": 35.7, "highest_NQR_line_MHz": 20.3}, "S": {"Vzz_1e21_V_per_m2": -0.83, "asymmetry": 0.79, "isotope": "33S", "quadrupole_coupling_size_MHz": 1.4, "highest_NQR_line_MHz": 0.766}, "O1": {"Vzz_1e21_V_per_m2": 13.1, "asymmetry": 0.02, "Vzz_axis": "towards a neighbouring S", "isotope": "17O", "quadrupole_coupling_size_MHz": 8.12, "highest_NQR_line_MHz": 2.44}, "O2": {"Vzz_1e21_V_per_m2": 13.1, "asymmetry": 0.01, "Vzz_axis": "towards a neighbouring S", "isotope": "17O", "quadrupole_coupling_size_MHz": 8.08, "highest_NQR_line_MHz": 2.42}, "O3": {"Vzz_1e21_V_per_m2": 13.0, "asymmetry": 0.03, "Vzz_axis": "towards a neighbouring S", "isotope": "17O", "quadrupole_coupling_size_MHz": 8.02, "highest_NQR_line_MHz": 2.41}}}, "structure": {"cell": {"a": 8.906, "b": 5.453, "c": 7.176}, "sites": [["Ba", "4c", 0.1846, 0.25, 0.1577], ["S", "4c", 0.0635, 0.25, 0.6906], ["O", "4c", 0.1852, 0.25, 0.5503], ["O", "4c", 0.4136, 0.25, 0.8942], ["O", "8d", 0.0807, 0.029, 0.8115]], "relaxed_in": "r²SCAN", "starting_structure": "a measured one from the Crystallography Open Database"}, "measured": ["The measured quadrupole coupling of its S atoms is 1.76 MHz, for ³³S, by solid-state NMR (quoted by Gerothanassis and Kridvin, Molecules, 2024).", "The measured asymmetry of the field gradient of its S atoms is 0.68, by solid-state NMR (quoted by Gerothanassis and Kridvin, Molecules, 2024)."], "ground_state": {"method": "r²SCAN", "program": "dft", "energy_above_hull_meV_per_atom": 0, "magnetic_order": "none"}, "notes_on_the_results": {"notes": ["By Löwdin's projections, O1's p orbital along the axis of Vzz holds 1.44 electrons, and the two across it 1.77 each on average; O2's p orbital along the axis of Vzz holds 1.45 electrons, and the two across it 1.78 each on average; O3's p orbital along the axis of Vzz holds 1.44 electrons, and the two across it 1.77 each on average. These counts move charge from anions to cations, so they compare only between sites with like neighbours, and to about 0.03 electron. They can explain a change of tens of percent in a gradient, but no smaller one.", "Where the asymmetry is near 1, Vzz's sign and axis say little.", "The remaining notes are on the crystal's structure and ground state.", "Learned potentials relaxed some other structures of this formula and put them higher, and DFT didn't calculate them, so one may still be lower."]}, "run_times": {"this_property": ["r²SCAN single point with electric field gradients (24 atoms, 120 k-points): 4 s on 16 vCPUs (AMD EPYC).", "r²SCAN single point (24 atoms, 120 k-points): 11 s on 16 vCPUs (Intel Xeon).", "Together these used 4.0 vCPU-minutes."]}}